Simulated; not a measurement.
{"formula": "CrSbS4", "space_group": "C2/m", "property": "Mössbauer parameters", "of": {"nucleus": "121Sb"}, "method": {"name": "r²SCAN+rVV10", "program": "dft", "known_error": "In our tests its isomer shifts missed 16 measured ones by 0.5 mm/s on average, and its quadrupole couplings missed 83 measured ones of various elements, three of them Sb's, by 10% in the median."}, "notes": ["The parameters are for atoms at rest. Velocities are for the γ ray of 37.13 keV. The coupling is eQVzz, for the ground level's tabulated quadrupole moment Q of −543 mb (Stone, IAEA, INDC(NDS)-0833, 2021).", "The hyperfine field rests on the calculated magnetic order, leaves out its orbital and dipolar parts, and isn't given as a value. At Sb in Pd₂MnSb it was 15% too large (Phys. Rev. C 13, OSTI 7362589).", "The isomer shift is against InSb, from the density at the nucleus by a straight line that is fitted to the measured shifts of 16 sites. In our tests that line put InSb itself at +0.47 mm/s, and not at zero. How well it ranks similar crystals hasn't been tested.", "Spin–orbit coupling is left out, which can move the gradients at and beside Sb. In our tests it moved some heavy elements' by next to nothing, and Bi's in Bi₂Se₃ by over half.", "The gradients are those of the magnetic state, whose order, uneven filling of the orbitals or slight distortion can give a site a gradient or an asymmetry that the structure's symmetry forbids.", "The remaining notes are on the crystal's structure and ground state.", "Without a U, the gap in r²SCAN+rVV10 of a compound with moments on an open d shell can be several times too narrow.", "r²SCAN+rVV10 can choose the wrong magnetic order, or give one to a crystal that really has none."], "values": {"sites": {"Sb": {"isomer_shift_mm_per_s": 1.77, "quadrupole_coupling_mm_per_s": 2.96, "Vzz_1e21_V_per_m2": -6.74, "asymmetry": 0.22, "Vzz_axis": "towards a neighbouring S", "contact_hyperfine_field_T": null}}}, "structure": {"cell": {"a": 11.88, "b": 3.547, "c": 6.092, "beta": 99.84}, "sites": [["Cr", "2a", 0, 0, 0], ["Sb", "2d", 0, 0.5, 0.5], ["S", "4i", 0.1228, 0, 0.3585], ["S", "4i", 0.3854, 0, 0.1198]], "relaxed_in": "r²SCAN+rVV10", "starting_structure": "a calculated one from the Alexandria database"}, "ground_state": {"method": "r²SCAN+rVV10", "program": "dft", "energy_above_hull_meV_per_atom": 19, "magnetic_order": "antiferromagnetic"}, "notes_on_the_results": {"notes": ["At Sb the calculation gives a contact hyperfine field of zero.", "By Löwdin's projections, Sb's valence shell holds 1.43 s and 2.45 p electrons, of which the p orbital along the axis of Vzz holds 0.82 electrons, and the two across it 0.81 each on average. These counts move charge from anions to cations, so they compare only between sites with like neighbours, and to about 0.03 electron. In our tests an imbalance of under 0.2 electron followed the gradient poorly. In a few test crystals an s electron was worth about −19 mm/s of shift, and a p electron +1."]}, "run_times": {"this_property": ["r²SCAN+rVV10 single point with electric field gradients (12 atoms, 192 k-points, spin-polarised): 19 s on 16 vCPUs (AMD EPYC).", "r²SCAN+rVV10 single point (12 atoms, 192 k-points, spin-polarised): 16 s on 16 vCPUs (AMD EPYC).", "Together these used 9.3 vCPU-minutes."]}}